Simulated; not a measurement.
{"formula": "Rh4SbAs3", "space_group": "Pm", "property": "Bader charges", "method": {"name": "r²SCAN, with Bader's analysis of the density", "program": "our DFT code", "known_error": "In our tests on over 100 crystals, our DFT code's and VASP's mean charges of an element differed by 0.01 e in the median, and by about 0.3 e at most, in perchlorates, where our DFT code's match a calculation with all the electrons."}, "notes": ["Sites are numbered by element in the order of the structure's list, and are given only where an element's atoms differ by 0.05 e or more.", "A Bader charge is not an oxidation state: in a salt it's usually smaller, and in an alloy it also counts how the atoms share the space.", "Our own script averages the atoms' charges, and gives any maximum of the density on a bond between two like atoms of a non-metal or metalloid to those atoms.", "Electrons between the atoms, as in an electride, count as an atom's unless the density has a maximum there.", "The values leave out spin–orbit coupling."], "values": {"mean_charges_e": {"Rh": -0.19, "Sb": 0.56, "As": 0.07}, "charges_of_unlike_sites_e": {"Rh1": -0.15, "Rh2": -0.15, "Rh3": -0.21, "Rh4": -0.25, "As1": 0.09, "As2": 0.04, "As3": 0.06}, "mean_basin_volumes_Å3": {"Rh": 16.0, "Sb": 18.5, "As": 16.3}}, "structure": {"cell": {"a": 5.756, "b": 3.67, "c": 6.214, "beta": 90.1}, "sites": [["Rh", "1a", 0, 0, 0], ["Rh", "1a", 0.4897, 0, 0.9053], ["Rh", "1b", 0.0079, 0.5, 0.4043], ["Rh", "1b", 0.4872, 0.5, 0.533], ["Sb", "1a", 0.6861, 0, 0.2983], ["As", "1a", 0.1876, 0, 0.6255], ["As", "1b", 0.2891, 0.5, 0.1164], ["As", "1b", 0.791, 0.5, 0.7974]], "relaxed_in": "r²SCAN", "starting_structure": "a calculated one from the Open Quantum Materials Database"}, "ground_state": {"method": "r²SCAN", "program": "our DFT code", "energy_above_hull_meV_per_atom": 40, "magnetic_order": "none"}, "run_times": {"this_property": ["Our DFT code, r²SCAN single point with Bader charges (8 atoms, 640 k-points): 25 s on 16 vCPUs (AMD EPYC)."]}}